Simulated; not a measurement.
{"material": "LaMgGa", "space_group": "P-62m (189)", "method": "Plane-wave PAW DFT in our DFT code, on a perfect, fully ordered crystal, which may really be disordered, or stable only at another pressure or temperature. The main method, r²SCAN, relaxed it at 0 K within its space group, and searched its primitive cell for a lower electronic or magnetic state. Its Fermi surface is in r²SCAN, PBEsol, LAK (the meta-GGA of Lebeda, Aschebrock and Kümmel), HSE06 and r²SCAN with spin–orbit coupling, all from that structure and any moments, with no further search. Spin–orbit coupling is left out unless it's named. The interpolated bands were cut into sheets at a row of energies, for a thermal mean at 295 K, and Chambers's formula was summed over the electrons' semiclassical orbits on them, without magnetic breakdown. Except in any section on phonons, the scattering isn't calculated. Every state is assumed to have either the same mean free path λ or the same relaxation time, whose size then cancels from the weak-field Hall coefficient.", "definitions": "The Hall tensor R is that of E = (R B) × J, and is negative for electrons. Its mean is a third of its trace. The Hall density is 1/|eR|, from that mean, and counts the carriers only for a single round pocket. ρλ is the resistivity times an equal path, and its mean is that of the mean conductivity. The Hall mobility is the size of the mean R over the mean resistivity, so in an anisotropic metal it mixes directions. It's left out where the anisotropy is extreme, or puts it above the mobility for every choice of axes. The ballistic conductance is per area of the named plane. x lies along a, y in the plane of a and b, and z at right angles to both.", "tests": "Our tests, as shares of a Hall tensor's largest component (or of 0.5e-10 m³/C, if that is more), for assumed scattering: in the main method, finer meshes and sheets moved about 4,000 metals' tensors at 0 K by a median 0.3%, about one in 100 by over 10%, and the worst by 56%. Our own sum over the triangles stands in for the orbits where the usual sheets failed, where ρλ differs over tenfold between directions, or where the tensors at 0 and 295 K lie very far apart. In PBEsol, VASP with BoltzTraP2 repeated 131 cells of up to 8 atoms within a median 2.5% for equal paths and 5% for equal times, though a tenth were over about 20% off, and the worst 73%. The finer settings moved the mean transverse magnetoresistance at 100 T nm by a median 0.3% of itself and up to 20%, where it's over 0.001%. HSE06's k-mesh is twice as coarse as the others', and neither it nor the phonons' meshes were tested.", "lab_check": "Our Hall coefficients missed their lab check, which was fixed beforehand for equal paths. In 15 nonmagnetic compounds at room temperature, two of them silicides and none an aluminide, the main method's differed from the measured ones by a median 59%, with one sign wrong, and 5 of 14 elements' signs were wrong too. For equal times the compounds' differed by 57%, with no sign wrong. With the phonons' own scattering they differed by 39%, with no sign wrong, in the 14 that gave a value. Most of the measurements are of films or were read off figures, and three doubtful ones were left out. Other studies of three of our worst misses, which we looked for only afterwards, differ from those used by up to tenfold and lie nearer to ours, so these figures may overstate our errors up to twofold.", "series": ["Crystals in P-62m with 3 La, 3 Mg and 1+2 X in the primitive cell: Hall coefficients"], "doubts": ["Some of these results are doubtful; see the notes after them."], "with_the_phonons'_scattering": "Its phonons weren't calculated, so its stability is unchecked too.", "Hall_coefficient_at_295_K_for_assumed_scattering_1e-10_m3_C": {"r²SCAN": {"equal_mean_free_paths": {"field along a": -110.0, "field along c": 110.0, "mean": -36.6}, "equal_relaxation_times": {"field along a": -111.0, "field along c": 167.0, "mean": -18.1}}, "PBEsol": {"equal_mean_free_paths": {"field along a": -60.6, "field along c": 35.7, "mean": -28.5}, "equal_relaxation_times": {"field along a": -49.7, "field along c": 82.9, "mean": -5.51}}, "LAK": {"equal_mean_free_paths": {"field along a": -110.0, "field along c": 138.0, "mean": -27.6}, "equal_relaxation_times": {"field along a": -119.0, "field along c": 201.0, "mean": -12.7}}, "HSE06": {"equal_mean_free_paths": {"field along a": -151.0, "field along c": 205.0, "mean": -32.6}, "equal_relaxation_times": {"field along a": -210.0, "field along c": 286.0, "mean": -44.4}}, "r²SCAN with spin–orbit coupling": {"equal_mean_free_paths": {"field along a": -108.0, "field along c": 105.0, "mean": -37.0}, "equal_relaxation_times": {"field along a": -106.0, "field along c": 167.0, "mean": -15.3}}}, "its_mean_for_equal_paths": {"sign": "All 5 methods with a value have it negative, though they share that assumption.", "range_across_methods_1e-10_m3_C": 9.4, "as_percent_of_their_mean_size": 29.0}, "from_that_mean": {"r²SCAN": {"sign": "as of electrons", "Hall_density_1e22_per_cm3": 0.171, "Hall_density_per_atom": 0.0438, "Hall_mobility_for_each_nm_of_path_cm2_V_s": 2.64}, "PBEsol": {"sign": "as of electrons", "Hall_density_1e22_per_cm3": 0.219, "Hall_density_per_atom": 0.0562, "Hall_mobility_for_each_nm_of_path_cm2_V_s": 3.04}, "LAK": {"sign": "as of electrons", "Hall_density_1e22_per_cm3": 0.227, "Hall_density_per_atom": 0.058, "Hall_mobility_for_each_nm_of_path_cm2_V_s": 1.92}, "HSE06": {"sign": "as of electrons", "Hall_density_1e22_per_cm3": 0.192, "Hall_density_per_atom": 0.0491, "Hall_mobility_for_each_nm_of_path_cm2_V_s": 1.75}, "r²SCAN with spin–orbit coupling": {"sign": "as of electrons", "Hall_density_1e22_per_cm3": 0.169, "Hall_density_per_atom": 0.0433, "Hall_mobility_for_each_nm_of_path_cm2_V_s": 2.65}}, "by_band_in_r²SCAN_for_equal_paths": {"about": "The bands near the Fermi level, upwards in energy, but for those with next to no part. Two that a screw axis sticks together on a face of the zone count as one.", "bands": [{"percent_of_the_conductivity": 1.2, "part_of_the_mean_Hall_coefficient_1e-10_m3_C": 7.39}, {"percent_of_the_conductivity": 37.0, "part_of_the_mean_Hall_coefficient_1e-10_m3_C": 72.8}, {"percent_of_the_conductivity": 61.2, "part_of_the_mean_Hall_coefficient_1e-10_m3_C": -115.0}, {"percent_of_the_conductivity": 0.7, "part_of_the_mean_Hall_coefficient_1e-10_m3_C": -2.13}, {"percent_of_the_conductivity": 0.0, "part_of_the_mean_Hall_coefficient_1e-10_m3_C": -0.01}]}, "magnetoresistance": {"about": "The rise of the resistivity in a field, in % and to no finer than 0.001, for equal paths. It depends only on the field times the path. A mean is over fields and currents along x, y and z. These values have no lab check.", "transverse_mean": {"r²SCAN": {"100 T nm": 3.4, "1000 T nm": 120.0}, "PBEsol": {"100 T nm": 2.9, "1000 T nm": 96.0}, "LAK": {"100 T nm": 3.8, "1000 T nm": 130.0}, "HSE06": {"100 T nm": 5.5, "1000 T nm": 220.0}, "r²SCAN with spin–orbit coupling": {"100 T nm": 3.6, "1000 T nm": 120.0}}, "longitudinal_mean": {"r²SCAN": {"100 T nm": 0.98, "1000 T nm": 14.0}, "PBEsol": {"100 T nm": 0.83, "1000 T nm": 13.0}, "LAK": {"100 T nm": 1.1, "1000 T nm": 15.0}, "HSE06": {"100 T nm": 1.6, "1000 T nm": 18.0}, "r²SCAN with spin–orbit coupling": {"100 T nm": 1.1, "1000 T nm": 14.0}}, "in_r²SCAN_at_100_T_nm": {"field along x": {"current along x": 1.5, "current along y": 4.3, "current along z": 4.5}, "field along y": {"current along x": 4.4, "current along y": 1.4, "current along z": 4.5}, "field along z": {"current along x": 1.2, "current along y": 1.2, "current along z": 0.048}}}, "Fermi_surface": {"r²SCAN": {"rho_lambda_1e-16_ohm_m2": {"along a": 192.0, "along c": 89.1, "mean": 138.0}, "mean_speed_1e5_m_s": 3.14, "ballistic_conductance_1e15_S_m2": {"(0001)": 0.0677, "(10-10)": 0.0424, "(11-20)": 0.0424, "(10-11)": 0.0643}}, "PBEsol": {"rho_lambda_1e-16_ohm_m2": {"along a": 121.0, "along c": 64.7, "mean": 93.7}, "mean_speed_1e5_m_s": 2.85, "ballistic_conductance_1e15_S_m2": {"(0001)": 0.0956, "(10-10)": 0.066, "(11-20)": 0.0657, "(10-11)": 0.0924}}, "LAK": {"rho_lambda_1e-16_ohm_m2": {"along a": 207.0, "along c": 89.0, "mean": 143.0}, "mean_speed_1e5_m_s": 3.16, "ballistic_conductance_1e15_S_m2": {"(0001)": 0.0676, "(10-10)": 0.0398, "(11-20)": 0.0399, "(10-11)": 0.0629}}, "HSE06": {"rho_lambda_1e-16_ohm_m2": {"along a": 280.0, "along c": 111.0, "mean": 186.0}, "mean_speed_1e5_m_s": 3.62, "ballistic_conductance_1e15_S_m2": {"(0001)": 0.0547, "(10-10)": 0.0302, "(11-20)": 0.0304, "(10-11)": 0.0493}}, "r²SCAN with spin–orbit coupling": {"rho_lambda_1e-16_ohm_m2": {"along a": 192.0, "along c": 90.0, "mean": 139.0}, "mean_speed_1e5_m_s": 3.12, "ballistic_conductance_1e15_S_m2": {"(0001)": 0.0671, "(10-10)": 0.0422, "(11-20)": 0.0422, "(10-11)": 0.0637}}}, "at_0_K": {"Hall_coefficient_1e-10_m3_C": {"r²SCAN": {"equal_mean_free_paths": {"field along a": -148.0, "field along c": 127.0, "mean": -56.6}, "equal_relaxation_times": {"field along a": -148.0, "field along c": 177.0, "mean": -39.4}}, "PBEsol": {"equal_mean_free_paths": {"field along a": -74.5, "field along c": 86.2, "mean": -20.9}, "equal_relaxation_times": {"field along a": -65.3, "field along c": 107.0, "mean": -7.94}}, "LAK": {"equal_mean_free_paths": {"field along a": -144.0, "field along c": 160.0, "mean": -42.7}, "equal_relaxation_times": {"field along a": -159.0, "field along c": 216.0, "mean": -33.8}}, "HSE06": {"equal_mean_free_paths": {"field along a": -248.0, "field along c": 236.0, "mean": -87.1}, "equal_relaxation_times": {"field along a": -306.0, "field along c": 306.0, "mean": -102.0}}, "r²SCAN with spin–orbit coupling": {"equal_mean_free_paths": {"field along a": -149.0, "field along c": 126.0, "mean": -57.4}, "equal_relaxation_times": {"field along a": -149.0, "field along c": 178.0, "mean": -39.8}}}, "largest_change_of_a_component_with_finer_meshes_and_sheets_in_r²SCAN": {"equal_mean_free_paths": {"1e-10_m3_C": 0.28, "percent_of_the_largest_component": 0.2}, "equal_relaxation_times": {"1e-10_m3_C": 0.18, "percent_of_the_largest_component": 0.1}}}, "copper_calculated_likewise": {"Hall_coefficient_at_295_K_1e-10_m3_C": {"with_the_phonons'_scattering": {"r²SCAN": -0.399, "PBEsol": -0.389, "RPBE": -0.477}, "equal_mean_free_paths": {"r²SCAN": -0.357, "PBEsol": -0.358, "LAK": -0.35, "HSE06": -0.375}, "equal_relaxation_times": {"r²SCAN": -0.452, "PBEsol": -0.453, "LAK": -0.444, "HSE06": -0.472}}, "transverse_magnetoresistance_at_100_T_nm_percent": {"r²SCAN": 0.027, "PBEsol": 0.027, "LAK": 0.027, "HSE06": 0.028}}, "structure_in_r²SCAN": {"conventional_cell": {"lengths_A": [7.5891, 7.5891, 4.6238], "angles_deg": [90.0, 90.0, 120.0]}, "primitive_vectors_A": [[7.5891, 0.0, 0.0], [-3.7946, 6.5724, 0.0], [0.0, 0.0, 4.6238]], "fractional_sites": [["La", 0.4233, 0.0, 0.0], ["La", 0.0, 0.4233, 0.0], ["La", 0.5767, 0.5767, 0.0], ["Mg", 0.7592, 0.0, 0.5], ["Mg", 0.0, 0.7592, 0.5], ["Mg", 0.2408, 0.2408, 0.5], ["Ga", 0.0, 0.0, 0.0], ["Ga", 0.3333, 0.6667, 0.5], ["Ga", 0.6667, 0.3333, 0.5]]}, "notes_on_the_results": {"doubts": ["In HSE06 its Fermi surface is small, so a slight shift of its bands or slight doping could change these values greatly.", "In r²SCAN its bands' parts of the mean Hall coefficient for equal paths nearly cancel, so unequal scattering could change even its sign.", "In r²SCAN its ρλ differs 2.2-fold between directions, so a polycrystal's Hall coefficient can lie far from this mean."]}, "run_times": ["r²SCAN relaxation of the crystal, with a search for lower electronic states, in our DFT code (9 atoms): 153 s on 32 vCPUs (AMD EPYC).", "r²SCAN Fermi sheets at 295 K, with their orbits in a magnetic field, in our DFT code (9 atoms): 205 s on 16 vCPUs (Intel Xeon).", "r²SCAN Fermi sheets at 0 K, with their orbits in a magnetic field, in our DFT code, 2 runs (9 atoms): 17 to 71 s each on 16 vCPUs (AMD EPYC).", "PBEsol Fermi sheets at 295 K, with their orbits in a magnetic field, in our DFT code (9 atoms): 90 s on 16 vCPUs (Intel Xeon).", "PBEsol Fermi sheets at 0 K, with their orbits in a magnetic field, in our DFT code (9 atoms): 25 s on 16 vCPUs (AMD EPYC 9755).", "LAK Fermi sheets at 295 K, with their orbits in a magnetic field, in our DFT code (9 atoms): 109 s on 16 vCPUs (Intel Xeon).", "LAK Fermi sheets at 0 K, with their orbits in a magnetic field, in our DFT code (9 atoms): 40 s on 16 vCPUs (Intel Xeon).", "HSE06 Fermi sheets at 295 K, with their orbits in a magnetic field, in our DFT code (9 atoms): 233 s on 16 vCPUs (Intel Xeon).", "HSE06 Fermi sheets at 0 K, with their orbits in a magnetic field, in our DFT code (9 atoms): 47 s on 16 vCPUs (AMD EPYC).", "r²SCAN with spin–orbit coupling Fermi sheets at 295 K, with their orbits in a magnetic field, in our DFT code (9 atoms): 250 s on 16 vCPUs (AMD EPYC).", "r²SCAN with spin–orbit coupling Fermi sheets at 0 K, with their orbits in a magnetic field, in our DFT code (9 atoms): 80 s on 16 vCPUs (AMD EPYC)."]}